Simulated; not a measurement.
{"series": "Guests making the same hops into vacancies of amorphous WN, in which only the guest changes", "guest": "Re", "host": "amorphous WN", "what": "One Re atom on a site of W, hopping into a vacancy of that site's element beside it. A real glass needn't diffuse by vacancies, which can close up, above all when it's warm.", "method": "Plane-wave PAW DFT in our DFT code, in neutral cells at the host's own lattice, with a Gaussian smearing of 0.1 eV and no vibrational terms. r²SCAN relaxed the atoms to about 0.025 eV/Å, and ran climbing-image elastic bands to 0.06, at the one k-point (¼, ¼, ¼) and without the program's default test that a top has only one unstable direction. Its energies are single points with a search for lower electronic states, on a shifted 2×2×2 mesh, with a smooth cutoff centred on 510 eV, and are extrapolated to no smearing. PBEsol and RPBE have the same structures, scaled to the host's volume in that functional, with no relaxation or search of their own, so a very low barrier can come out negative. They start from r²SCAN's state, or for a foreign guest from V to Ni afresh, with a moment on it.", "search": "The learned potential PET-MAD-S 1.6 tried 24 random vacancies, each with up to three of its nearest like atoms. 24 stayed open at both ends of a hop with a barrier, and each took its easiest such hop. r²SCAN ran 12 of them for the host's own atom, and these are among those that it confirmed. So they aren't a fair sample of all its sites, and probably favour that atom over a guest. A guest starts from that atom's band. The potential also relaxed three bowed paths for it, and r²SCAN ran the lowest that went another way, if that was about as low. Other neighbours' hops, and the vacancy's way back round the guest, weren't tried.", "definitions": "The substitution energy is that of exchanging a host atom for the guest, with both elements as reservoirs. It and the binding count from any lower state to which the host relaxed once its atom was put back (host_settled_by_eV). A vacancy's formation energy is against its own element too. The binding is positive where the guest makes the vacancy cheaper to form. The barrier is the path's top over its start. The activation over the host's own atom is the guest's barrier, less that atom's on the same hop and less the binding. An element's reference is its crystal, relaxed in each functional: hexagonal close-packed Re; body-centred cubic W. A rate is (kT/h) exp(−barrier/kT), with that prefactor assumed, for a guest that is already at the start. It ignores the hop back, and so is no rate of diffusion. Neighbours lie within 0.45 Å of the sum of the two covalent radii. Charges and volumes are Bader's, and are null where the program warned of unstable basins at or beside the guest, and for Be, whose charges proved erratic. Moments are Hirshfeld's, and in a host that is otherwise no magnet a small one on the cell alone may be an artefact. atoms_near lists those within 3.6 Å of the guest, by their x, y and z from it in Å. band is at the one k-point, and gives each image's distance of the guest from its start in Å, and its energy in eV. Of the other bands, an unfinished one was usually stopped as too high, so its top is no saddle, and one to no well ends under 0.05 eV below its top. band's_warnings are the program's own codes. estimated_change_at_a_relaxed_volume_eV comes from the pressures and the bulk modulus, and isn't included in any value.", "lab_check": "This sort of host hasn't been checked. In metallic glasses, changes between guests in the main method's mean activation over the host's own atom missed those in measured activation energies of diffusion by 105% of their size.", "known_errors": "Sites differ, and one guest's barriers in one host scatter by a median 60% of their mean. A missed path leaves a barrier too high. Twice as many bowed paths from another seed moved 48 barriers by a mean of 0.000 eV (0.0% of their mean size). Going from the one k-point to the mesh moved 1309 barriers of voids and vacancies by a mean of 0.05 eV (5% of their mean size), and a 3×3×3 mesh then moved 16 voids' barriers by a mean of 0.02 eV (1% of their mean size). VASP's r²SCAN, on the same structures, differed from 23 barriers by a mean of 0.005 eV (0.5% of their mean size). The test of a top's order left 13 voids' barriers unchanged, 12 of them in metallic glasses. Three more, in trial cells of nitrides, gave no comparison, as the repeat found a lower start. No larger cell was tried.", "the_host": {"cells": "3 periodic cells with no surface, chosen from four or five for a low energy and no strong Bragg peak, though so small a cell can be partly ordered or demixed. Learned potentials quenched them from the melt (NEP89, under 1 GPa, at about 200 and 500 K/ps; PET-MAD-S 1.6 at about 300 K/ps), with springs to keep hot anions from pairing. The learned PET-MAD-S 1.6 annealed each briefly and kept whichever of 360 or more local disturbances, swaps of unlike atoms among them, lowered it, and r²SCAN relaxed it to about zero stress. Such a glass can still settle further, and a deposited film can be more porous, less pure or crystalline.", "atoms_in_a_cell": {"N": 56, "W": 56}, "in_r²SCAN_without_spin": {"density_g_cm3": 14.01, "one_cell's_rough_bulk_modulus_GPa": 280, "states_at_the_Fermi_level_per_eV_and_atom": 0.3, "mean_Bader_charges_e": {"N": -1.47, "W": 1.47}}}, "over_the_hops": {"on_W_sites": {"substitution_energy_eV": {"count": 4, "mean": {"r²SCAN": 0.8, "RPBE": 0.79}, "r²SCAN's_range": [0.67, 0.91], "r²SCAN's_standard_error": 0.05, "methods'_agreement_beyond_0.05_eV": {"on_each_member's_sign": {"agree": 4, "disagree": 0}, "on_each_pair's_order": {"agree": 4, "disagree": 0, "too_close_to_tell": 2}}}, "binding_to_the_vacancy_eV": {"count": 3, "mean": {"r²SCAN": -0.03, "PBEsol": 0.03, "RPBE": 0.01}, "r²SCAN's_range": [-0.1, 0.05], "r²SCAN's_standard_error": 0.04, "methods'_agreement_beyond_0.05_eV": {"on_each_member's_sign": {"agree": 0, "disagree": 0, "too_close_to_tell": 3}, "on_each_pair's_order": {"agree": 0, "disagree": 0, "too_close_to_tell": 3}}}, "barrier_eV": {"count": 4, "mean": {"r²SCAN": 1.24, "PBEsol": 1.24, "RPBE": 1.22}, "r²SCAN's_range": [1.02, 1.4], "r²SCAN's_standard_error": 0.08, "methods'_agreement_beyond_0.05_eV": {"on_each_member's_sign": {"agree": 4, "disagree": 0}, "on_each_pair's_order": {"agree": 4, "disagree": 1, "too_close_to_tell": 1}}}, "activation_over_the_host's_own_atom_eV": {"count": 3, "mean": {"r²SCAN": 0.01, "PBEsol": -0.02, "RPBE": -0.01}, "r²SCAN's_range": [-0.4, 0.44], "r²SCAN's_standard_error": 0.24, "methods'_agreement_beyond_0.05_eV": {"on_each_member's_sign": {"agree": 2, "disagree": 0, "too_close_to_tell": 1}, "on_each_pair's_order": {"agree": 3, "disagree": 0}}}}}, "hops": [{"hop": 1, "cell": 1, "between_sites_of": "W", "no_binding": "Beside the vacancy the guest led to an arrangement that is lower for the host's own atom too, and that gain would count as binding.", "doubts": ["Some of these results are doubtful; see the notes after them."], "barrier_eV": {"r²SCAN": 1.02, "RPBE": 0.99}, "end_over_start_eV": {"r²SCAN": -0.84, "PBEsol": -1.11, "RPBE": -0.75}, "substitution_energy_eV": {"r²SCAN": 0.82, "PBEsol": 0.92, "RPBE": 0.82}, "barrier_of_the_host's_own_atom_eV": {"r²SCAN": 0.86, "PBEsol": 0.86, "RPBE": 0.79}, "vacancy's_formation_energy_with_no_guest_eV": {"PBEsol": 2.28, "RPBE": 1.37}, "log10_of_the_hop's_rate_per_s": {"100 °C": {"r²SCAN": -0.9, "PBEsol": -1.0, "RPBE": -0.4, "spread": 0.6}, "400 °C": {"r²SCAN": 5.5, "PBEsol": 5.4, "RPBE": 5.8, "spread": 0.4}}, "in_r²SCAN": {"with_no_vacancy": {"distance_from_the_site_Å": 0.3, "neighbours": {"N": {"count": 4, "shortest_Å": 2.01, "mean_Å": 2.23}, "W": {"count": 8, "shortest_Å": 2.74, "mean_Å": 2.9}}, "charge_e": 0.63, "volume_Å³": 15.0, "moment_μB": 0.0}, "at_the_start": {"neighbours": {"N": {"count": 3, "shortest_Å": 1.99, "mean_Å": 2.1}, "W": {"count": 10, "shortest_Å": 2.76, "mean_Å": 3.05}}, "charge_e": 0.66, "volume_Å³": 15.2, "moment_μB": 0.0}, "at_the_top": {"neighbours": {"N": {"count": 4, "shortest_Å": 1.97, "mean_Å": 2.26}, "W": {"count": 8, "shortest_Å": 2.49, "mean_Å": 2.98}}, "charge_e": 0.66, "volume_Å³": 16.7, "moment_μB": 0.0, "atoms_near": "N 1.26 -0.21 -1.50; N -1.61 -0.95 0.85; W -0.42 0.38 -2.42; N -0.95 -1.61 -1.66; N -2.06 0.93 -1.11; W 2.61 -0.60 -0.20; N 0.09 -0.34 2.90; W -2.57 0.92 1.05; W -0.73 2.80 -0.55; W 1.61 -1.45 2.15; W -2.83 -0.99 -1.08; W 2.36 2.16 0.40; N 1.06 2.25 2.10; W -1.04 -2.18 2.32; N 1.22 3.01 -0.84; N 2.11 -2.58 0.49; N -1.70 2.78 1.24"}, "moving_most_across_the_top": "the guest", "at_the_end": {"neighbours": {"N": {"count": 5, "shortest_Å": 1.99, "mean_Å": 2.11}, "W": {"count": 9, "shortest_Å": 2.78, "mean_Å": 3.11}}, "charge_e": 1.35, "volume_Å³": 13.0, "moment_μB": 0.0}, "jump_Å": 3.06, "neighbours_left_behind": 8, "other_atoms_that_moved_over_1_Å": [], "band": [[0.0, 0.0], [0.5, 0.34], [0.8, 0.6], [1.2], [1.4, 0.66], [1.8, 0.3], [2.0, -0.05], [2.4, -0.56], [2.5, -0.74], [2.6, -0.86], [3.1, -1.02]], "moved_with_spin": false, "rise_in_the_cell's_pressure_from_start_to_top_GPa": -0.07, "estimated_change_at_a_relaxed_volume_eV": {"barrier": 0.0}}, "notes_on_the_results": {"doubts": ["At the start, a host atom lies over 1 Å from its place in the hop of the host's own atom."]}}, {"hop": 2, "cell": 1, "between_sites_of": "W", "doubts": ["Some of these results are doubtful; see the notes after them."], "barrier_eV": {"r²SCAN": 1.26, "PBEsol": 1.11, "RPBE": 1.09}, "end_over_start_eV": {"r²SCAN": -0.09, "PBEsol": -0.19, "RPBE": -0.21}, "substitution_energy_eV": {"r²SCAN": 0.67, "PBEsol": 0.73, "RPBE": 0.68}, "binding_to_the_vacancy_eV": {"r²SCAN": -0.03, "PBEsol": 0.02, "RPBE": 0.0}, "activation_over_the_host's_own_atom_eV": {"r²SCAN": 0.44, "PBEsol": 0.31, "RPBE": 0.36}, "barrier_of_the_host's_own_atom_eV": {"PBEsol": 0.78, "RPBE": 0.73}, "vacancy's_formation_energy_with_no_guest_eV": {"r²SCAN": 1.59, "PBEsol": 1.97, "RPBE": 1.27}, "log10_of_the_hop's_rate_per_s": {"100 °C": {"r²SCAN": -4.1, "PBEsol": -2.1, "RPBE": -1.9, "spread": 2.2}, "400 °C": {"r²SCAN": 3.7, "PBEsol": 4.8, "RPBE": 5.0, "spread": 1.3}}, "in_r²SCAN": {"with_no_vacancy": {"distance_from_the_site_Å": 0.0, "neighbours": {"N": {"count": 4, "shortest_Å": 2.01, "mean_Å": 2.13}, "W": {"count": 10, "shortest_Å": 2.6, "mean_Å": 3.19}}, "charge_e": 0.88, "volume_Å³": 16.1, "moment_μB": 0.0}, "at_the_start": {"neighbours": {"N": {"count": 4, "shortest_Å": 1.84, "mean_Å": 2.13}, "W": {"count": 6, "shortest_Å": 2.7, "mean_Å": 3.1}}, "charge_e": 1.16, "volume_Å³": 16.4, "moment_μB": 0.0, "atoms_near": "N -1.12 -0.43 1.40; N -0.90 -0.96 -1.49; N 1.27 0.65 1.54; N 2.42 -0.19 -0.85; W 2.06 1.75 -0.09; W 0.28 2.43 1.62; W -1.16 0.54 -2.75; W -1.16 -2.60 1.20; N -3.13 1.13 -0.02; W -0.33 -3.10 -1.35; W -0.62 3.25 -0.90; N 1.16 -2.33 -2.27; N -2.97 -1.98 -0.03"}, "at_the_top": {"neighbours": {"N": {"count": 4, "shortest_Å": 1.95, "mean_Å": 2.13}, "W": {"count": 8, "shortest_Å": 2.75, "mean_Å": 3.15}}, "volume_Å³": 15.5, "moment_μB": 0.0, "atoms_near": "N -0.21 -1.34 1.40; N -2.04 0.18 -0.07; N 0.11 -1.57 -1.40; N 2.00 0.12 1.32; W -0.08 -0.06 -2.75; W 0.45 2.58 -1.02; W 1.30 1.96 1.59; W -2.00 2.17 0.00; N -0.44 2.85 1.04; W 3.00 1.07 -0.19; N -2.05 -2.67 -0.11; N -2.21 0.31 2.66; W -0.95 -1.11 3.20; W -0.16 -3.32 1.19; W -3.02 0.31 -1.85"}, "moving_most_across_the_top": "the guest", "at_the_end": {"neighbours": {"N": {"count": 4, "shortest_Å": 1.95, "mean_Å": 1.98}, "W": {"count": 9, "shortest_Å": 2.69, "mean_Å": 3.1}}, "charge_e": 1.25, "volume_Å³": 14.0, "moment_μB": 0.0}, "jump_Å": 2.27, "neighbours_left_behind": 5, "other_atoms_that_moved_over_1_Å": [], "band": [[0.0, 0.0], [0.5, 0.52], [1.3], [1.5, 0.66], [1.6, 0.6], [1.6, -0.01], [2.3, -0.94], [2.2, 0.17], [2.3, -0.12]], "band's_warnings": ["neb_end_point"], "moved_with_spin": false, "rise_in_the_cell's_pressure_from_start_to_top_GPa": 0.18, "estimated_change_at_a_relaxed_volume_eV": {"barrier": 0.01}}, "notes_on_the_results": {"doubts": ["Between its ends the band dips 0.8 eV below both, so the barrier isn't that of leaving the lowest state on the way."]}}, {"hop": 3, "cell": 2, "between_sites_of": "W", "barrier_eV": {"r²SCAN": 1.4, "PBEsol": 1.45, "RPBE": 1.35}, "end_over_start_eV": {"r²SCAN": -0.71, "PBEsol": -0.7, "RPBE": -0.61}, "substitution_energy_eV": {"r²SCAN": 0.91, "PBEsol": 0.91, "RPBE": 0.87}, "binding_to_the_vacancy_eV": {"r²SCAN": 0.05, "PBEsol": 0.05, "RPBE": 0.06}, "activation_over_the_host's_own_atom_eV": {"r²SCAN": -0.4, "PBEsol": -0.37, "RPBE": -0.42}, "barrier_of_the_host's_own_atom_eV": {"r²SCAN": 1.75, "PBEsol": 1.77, "RPBE": 1.7}, "vacancy's_formation_energy_with_no_guest_eV": {"r²SCAN": 1.21, "PBEsol": 1.61}, "log10_of_the_hop's_rate_per_s": {"100 °C": {"r²SCAN": -6.1, "PBEsol": -6.7, "RPBE": -5.3, "spread": 1.4}, "400 °C": {"r²SCAN": 2.6, "PBEsol": 2.3, "RPBE": 3.0, "spread": 0.7}}, "in_r²SCAN": {"with_no_vacancy": {"distance_from_the_site_Å": 0.1, "neighbours": {"N": {"count": 5, "shortest_Å": 1.99, "mean_Å": 2.06}, "W": {"count": 7, "shortest_Å": 2.58, "mean_Å": 3.06}}, "charge_e": 1.46, "volume_Å³": 13.0, "moment_μB": 0.0}, "at_the_start": {"neighbours": {"N": {"count": 5, "shortest_Å": 1.72, "mean_Å": 2.0}, "W": {"count": 5, "shortest_Å": 2.61, "mean_Å": 3.1}}, "charge_e": 1.91, "volume_Å³": 12.5, "moment_μB": 0.0}, "at_the_top": {"neighbours": {"N": {"count": 3, "shortest_Å": 1.73, "mean_Å": 1.87}, "W": {"count": 4, "shortest_Å": 2.86, "mean_Å": 3.02}}, "charge_e": 1.51, "volume_Å³": 16.1, "moment_μB": 0.4, "cell's_moment_μB": 0.4, "moment's_size_in_each_method_μB": {"r²SCAN": 0.4, "PBEsol": 0.0, "RPBE": 0.0}, "atoms_near": "N -1.66 -0.16 0.46; N 0.95 1.67 -0.21; N 1.57 -0.90 0.73; W 1.34 -2.46 -0.57; N -0.21 0.37 -2.86; W 2.79 0.90 0.38; W 0.34 2.64 1.57; N -0.40 1.34 2.82; W 0.51 -1.49 -2.74; N 0.23 -1.84 2.74; N -0.18 -3.39 0.02; N -2.60 -2.19 -0.49"}, "moving_most_across_the_top": "the guest", "at_the_end": {"neighbours": {"N": {"count": 4, "shortest_Å": 1.72, "mean_Å": 1.96}, "W": {"count": 6, "shortest_Å": 2.8, "mean_Å": 3.16}}, "charge_e": 1.65, "volume_Å³": 14.0, "moment_μB": 0.0}, "jump_Å": 2.54, "neighbours_left_behind": 7, "other_atoms_that_moved_over_1_Å": [], "band": [[0.0, 0.0], [0.1, 0.15], [0.7, 1.26], [1.3, 1.49], [1.7, 0.37], [1.7, 0.24], [1.8, 1.01], [2.1, 0.46], [2.4, -0.51], [2.5, -0.66]], "moved_with_spin": false, "rise_in_the_cell's_pressure_from_start_to_top_GPa": -0.25, "estimated_change_at_a_relaxed_volume_eV": {"barrier": 0.0}}}, {"hop": 4, "cell": 3, "between_sites_of": "W", "barrier_eV": {"r²SCAN": 1.28, "PBEsol": 1.38, "RPBE": 1.45}, "end_over_start_eV": {"r²SCAN": 0.56, "PBEsol": 0.63, "RPBE": 0.7}, "substitution_energy_eV": {"r²SCAN": 0.78, "PBEsol": 0.83, "RPBE": 0.8}, "binding_to_the_vacancy_eV": {"r²SCAN": -0.1, "PBEsol": 0.01, "RPBE": -0.04}, "activation_over_the_host's_own_atom_eV": {"r²SCAN": -0.02, "PBEsol": 0.0, "RPBE": 0.01}, "barrier_of_the_host's_own_atom_eV": {"r²SCAN": 1.4, "PBEsol": 1.37, "RPBE": 1.48}, "vacancy's_formation_energy_with_no_guest_eV": {"r²SCAN": 0.33, "PBEsol": 0.96, "RPBE": -0.12}, "log10_of_the_hop's_rate_per_s": {"100 °C": {"r²SCAN": -4.4, "PBEsol": -5.8, "RPBE": -6.7, "spread": 2.3}, "400 °C": {"r²SCAN": 3.6, "PBEsol": 2.8, "RPBE": 2.3, "spread": 1.3}}, "in_r²SCAN": {"with_no_vacancy": {"distance_from_the_site_Å": 0.0, "neighbours": {"N": {"count": 5, "shortest_Å": 2.03, "mean_Å": 2.11}, "W": {"count": 7, "shortest_Å": 2.54, "mean_Å": 2.97}}, "charge_e": 1.17, "volume_Å³": 13.6, "moment_μB": 0.0}, "at_the_start": {"neighbours": {"N": {"count": 5, "shortest_Å": 1.9, "mean_Å": 2.12}, "W": {"count": 6, "shortest_Å": 2.57, "mean_Å": 2.94}}, "charge_e": 1.36, "volume_Å³": 13.2, "moment_μB": 0.0, "atoms_near": "N 1.15 -1.51 -0.09; N -1.63 -0.94 0.63; N 0.54 0.27 2.00; N 0.29 1.53 -1.44; N -1.19 2.07 0.79; W 0.92 2.15 1.07; W -2.66 0.78 -0.04; W 0.52 -2.19 -1.91; W -2.07 -1.69 -1.26; W 1.38 0.54 -2.81; W 3.00 -1.12 -0.46; N 2.29 -1.20 -2.42"}, "at_the_top": {"neighbours": {"N": {"count": 4, "shortest_Å": 1.86, "mean_Å": 1.9}, "W": {"count": 7, "shortest_Å": 3.02, "mean_Å": 3.28}}, "charge_e": 1.92, "volume_Å³": 13.0, "moment_μB": 0.0, "atoms_near": "N 1.44 -0.12 -1.17; N -1.69 0.29 -0.74; N 0.76 1.49 0.91; N -1.01 -1.05 1.33; N 1.56 -0.96 1.98; W -2.85 -0.29 0.96; N -0.57 -2.16 -2.04; N 1.37 -2.81 0.10; W 0.77 -0.87 -2.92; W 0.22 -2.54 1.98; W -1.91 -0.52 -2.58; W 2.63 0.82 1.86; W -2.45 2.11 -1.14; N -1.00 3.37 -0.23; W 1.11 3.36 -0.08; W 0.26 2.33 2.73"}, "moving_most_across_the_top": "the guest", "at_the_end": {"neighbours": {"N": {"count": 5, "shortest_Å": 1.94, "mean_Å": 2.02}, "W": {"count": 5, "shortest_Å": 2.55, "mean_Å": 2.9}}, "volume_Å³": 12.1, "moment_μB": 0.0}, "jump_Å": 2.45, "neighbours_left_behind": 7, "other_atoms_that_moved_over_1_Å": [], "band": [[0.0, 0.0], [0.4, 0.75], [1.0, 0.92], [1.3, 0.52], [1.4, 0.7], [1.7, 1.28], [2.1, 0.44], [2.3, 0.35], [2.2, 1.07], [2.1, 0.94], [2.5, 0.58]], "band's_warnings": ["neb_end_point"], "moved_with_spin": false, "rise_in_the_cell's_pressure_from_start_to_top_GPa": -0.36, "estimated_change_at_a_relaxed_volume_eV": {"barrier": 0.0}}}], "run_times": ["r²SCAN relaxations and elastic bands in our DFT code, for a hop into a vacancy, 4 runs (111 atoms): 33 to 55 s each on one H200.", "searches for lower electronic states, and single points in r²SCAN, PBEsol and RPBE, in our DFT code, 5 runs (111 to 112 atoms): 30 to 101 s each on one H200.", "a search for paths on the learned potential PET-MAD-S 1.6, 4 runs (111 atoms): 363 to 450 s each on 4 vCPUs (AMD EPYC).", "r²SCAN relaxations and elastic bands in our DFT code, for a hop into a vacancy, 4 runs (111 atoms): 709 to 2,234 s each on 16 vCPUs (AMD EPYC 9755, Intel Xeon 6975P-C, Intel Xeon Platinum 8488C).", "searches for lower electronic states, and single points in r²SCAN, PBEsol and RPBE, in our DFT code, 8 runs (111 to 112 atoms): 887 to 3,919 s each on 16 vCPUs (AMD EPYC, AMD EPYC 9755, Intel Xeon, Intel Xeon 6975P-C, Intel Xeon Platinum 8259CL).", "r²SCAN relaxations in our DFT code, of a guest on the host's site, 4 runs (112 atoms): 79 to 146 s each on 8 vCPUs (AMD EPYC).", "r²SCAN relaxation of an element's crystal in our DFT code, 2 runs (1 to 2 atoms): 9 to 13 s each on 8 vCPUs (AMD EPYC).", "PBEsol relaxation of an element's crystal in our DFT code, 2 runs (1 to 2 atoms): 7 to 9 s each on 8 vCPUs (AMD EPYC).", "RPBE relaxation of an element's crystal in our DFT code, 2 runs (1 to 2 atoms): 8 to 10 s each on 8 vCPUs (AMD EPYC).", "searches for lower electronic states, and single points in r²SCAN, PBEsol and RPBE, in our DFT code, 2 runs (112 atoms): 30 to 36 s each on one H100."]}